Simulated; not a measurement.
{"formula": "HfTi5Ga6", "space_group": "Immm", "property": "plasma frequency and Fermi velocity", "method": {"name": "r²SCAN", "program": "The DFT code and BoltzTraP2 26.3.1", "known_error": "In our tests on 28 metals, its plasma frequencies missed the measured ones by 13% in the median and were mostly too high, most of all in the magnets Fe and FeSn, at 1.7 and 2.6 times the measured."}, "notes": ["BoltzTraP2 interpolated the bands from 3449 irreducible k-points. The sums over the Fermi surface are at 300 K, without spin–orbit coupling. The plasma frequency is Drude's, unscreened. All electrons are taken to have one mean free path λ, which isn't calculated. Correlations that make electrons heavier are left out."], "values": {"plasma_frequency_eV": 4.84, "rms_fermi_velocity_1e5_m_per_s": 4.89, "resistivity_times_mean_free_path_1e-16_ohm_m2": 10.7, "lowest_plasma_frequency_eV": 4.38, "highest_plasma_frequency_eV": 5.07, "resistivity_times_mean_free_path_along_best_axis_1e-16_ohm_m2": 9.77, "resistivity_times_mean_free_path_along_worst_axis_1e-16_ohm_m2": 12.8}, "structure": {"cell": {"a": 3.997, "b": 7.954, "c": 11.995}, "sites": [["Hf", "2a", 0, 0, 0], ["Ti", "2d", 0.5, 0, 0.5], ["Ti", "4i", 0, 0, 0.3334], ["Ti", "4j", 0.5, 0, 0.171], ["Ga", "4h", 0, 0.2455, 0.5], ["Ga", "8l", 0, 0.252, 0.1685]], "relaxed_in": "r²SCAN", "starting_structure": "a calculated one from the Alexandria database"}, "ground_state": {"method": "r²SCAN", "program": "dft", "energy_above_hull_meV_per_atom": 36, "magnetic_order": "none"}, "notes_on_the_results": {"notes": ["The plasma frequency is 5.07 eV along c, 5.05 along a and 4.38 along b, with a root mean square of 4.84. On their own k-mesh, these sums have 0.60 states per eV and atom at the Fermi level.", "The resistivity times λ is 9.77 × 10⁻¹⁶ Ω m² along a, 10.1 along c and 12.8 along b, with a harmonic mean of 10.7."]}, "run_times": {"this_property": ["r²SCAN single point with band energies, 10 runs (12 atoms, 288 k-points): from 12 s (bands at 76 k-points) to 64 s (bands at 1,725 k-points) on 16 vCPUs (AMD EPYC), summing to 5.2 min.", "BoltzTraP2, band interpolation and Boltzmann transport, 4 runs (12 atoms, 8 bands): from 3 s (76 irreducible k-points) to 13 s (1,258 irreducible k-points) on 4 vCPUs (AMD EPYC), summing to 28 s.", "BoltzTraP2, band interpolation and Boltzmann transport (12 atoms, 8 bands, 3,449 irreducible k-points): 45 s on 32 vCPUs (Intel Xeon).", "Together these used 1.8 vCPU-hours."]}}